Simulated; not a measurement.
{"formula": "BiOS", "space_group": "I4/mmm", "property": "quasiparticle band gap", "method": {"name": "G₀W₀ from r²SCAN, without phonons or spin–orbit coupling, but for the values that name the coupling", "program": "dft", "known_error": "In our tests on nine simple compounds of Tl, Pb or Bi, G₀W₀ from r²SCAN was 0.3 eV too wide on average with spin–orbit coupling."}, "notes": ["For the gap with spin–orbit coupling, each band edge is moved as the coupling moves it in r²SCAN.", "The DFT code gives the quasiparticle levels, and our own scripts extrapolate them in plane waves and k-points and interpolate them onto a denser mesh of k-points.", "Coordinates of k are in the reciprocal axes of the conventional cell."], "structure": {"cell": {"a": 3.915, "c": 14.578}, "sites": [["Bi", "4e", 0, 0, 0.1629], ["O", "4d", 0, 0.5, 0.25], ["S", "4e", 0, 0, 0.4291]], "relaxed_in": "r²SCAN+rVV10", "starting_structure": "a calculated one from the Alexandria database"}, "values": {"band_gap_eV": 1.15, "gap_type": "indirect", "valence_top_at": "near k = (0.24, 0.22, 1)", "conduction_bottom_at": "Γ", "least_direct_gap_eV": 1.77, "least_direct_gap_at": "Γ", "numerical_error_eV": 0.07, "quasiparticle_weight_at_valence_top": 0.76, "quasiparticle_weight_at_conduction_bottom": 0.81, "gap_between_the_same_states_in_r²SCAN_eV": 0.64, "gap_between_the_same_states_with_bare_exchange_eV": 5.9, "band_gap_with_spin_orbit_eV": 1.02, "valence_top_with_spin_orbit_at": "near k = (0.3, 0.19, 1)", "least_direct_gap_with_spin_orbit_eV": 1.59}, "ground_state": {"method": "r²SCAN+rVV10", "program": "dft", "energy_above_hull_meV_per_atom": 81, "band_gap_eV": 0.58, "band_gap_with_spin_orbit_eV": 0.46, "magnetic_order": "none"}, "notes_on_the_results": {"notes": ["G₀W₀ starts from r²SCAN without rVV10, whose gap on this structure is 0.64 eV.", "On 144 k-points, with the screening and the empty bands cut off at 100 eV, G₀W₀'s gap is an unconverged 0.97 eV. Extrapolating the mesh, from 72 and 144 points, changes that by −0.02 eV. Extrapolating the basis, by runs with harder PAW files and cutoffs of up to 400 eV on a coarser mesh, and by a remainder that is fitted to higher cutoffs in small cells, changes it by +0.20 eV. An edge lies between the mesh's points, where the correction is interpolated. The numerical error is about ±0.07 eV, mostly from the basis."]}, "run_times": {"this_property": ["G₀W₀@r²SCAN quasiparticle energies with their ground state, 5 runs (6 atoms): from 6 s (2×2×2 k-mesh, 281 bands, 100 eV screening cutoff) to 35 s (144 k-points, 281 bands, 100 eV screening cutoff) on 4 vCPUs, summing to 93 s.", "G₀W₀@r²SCAN quasiparticle energies with their ground state (6 atoms, 2×2×2 k-mesh, 2,065 bands, 400 eV screening cutoff): 23 s on 16 vCPUs (AMD EPYC).", "r²SCAN+rVV10 single point with band energies, 2 runs (6 atoms, 243 k-points): 4 s (bands at 21 k-points) and 7 s (bands at 2 k-points) on 4 vCPUs.", "r²SCAN single point, 2 runs (6 atoms): 5 s (72 k-points) and 8 s (400 k-points) on 4 vCPUs (AMD EPYC).", "r²SCAN single point with band energies, 2 runs (6 atoms, 243 k-points): 6 s (bands at 19 k-points) and 9 s (bands at 128 k-points) on 4 vCPUs (AMD EPYC).", "r²SCAN+SOC single point with band energies (6 atoms, 147 k-points, with a search for the band edges over many further k-points): 7 s on 16 vCPUs (AMD EPYC).", "r²SCAN single point with band energies (6 atoms, 243 k-points, bands at 2 k-points): 6 s on 4 vCPUs (AMD EPYC).", "Together these used 17 vCPU-minutes."]}}